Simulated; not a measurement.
{"formula": "Zr2RuPd", "space_group": "P4/mmm", "property": "relaxed structure and formation energy", "method": {"name": "r²SCAN", "program": "dft", "known_error": "On alloys and other crystals with few anions or none in our tests, it missed measured formation enthalpies by 0.05 eV per atom and volumes by 1.5% on average. Its competing phases and elements may have used any of our builds. Put on one zero, their energies agreed within 0.13 meV per atom in nine of ten, but about one magnetic run in fifty ended in another state."}, "notes": ["A learned potential took the relaxation's first steps, and DFT finished it. No distortion of lower symmetry was looked for, except any that an order of spins or orbitals brings, so the crystal may be unstable against one.", "The hull is built from a list of measured and predicted phases of these elements, in the same method. Most of those were relaxed by a learned potential and then loosely by DFT, which in a few left the potential's cell as it was.", "In our tests the cohesive energies of 22 transition metals missed by 0.4 eV per atom on average, and a compound carries its elements' errors in proportion.", "The states at the Fermi level are averaged over about 0.1 eV."], "structure": {"cell": {"a": 3.249, "c": 6.801}, "sites": [["Zr", "2g", 0, 0, 0.2409], ["Ru", "1c", 0.5, 0.5, 0], ["Pd", "1d", 0.5, 0.5, 0.5]], "relaxed_in": "r²SCAN", "before_relaxation": {"source": "a calculated one from the Alexandria database", "space_group": "P4/mmm", "cell": {"a": 3.224, "c": 7.024}, "sites": [["Zr", "2g", 0, 0, 0.2381], ["Ru", "1c", 0.5, 0.5, 0], ["Pd", "1d", 0.5, 0.5, 0.5]]}}, "values": {"formation_energy_eV_per_atom": -0.638, "energy_above_hull_meV_per_atom": 62, "cohesive_energy_eV_per_atom": 6.08, "band_gap_eV": 0.0, "states_at_fermi_level_per_eV_per_atom": 0.79, "unenhanced_sommerfeld_coefficient_mJ_per_K2_per_mol_of_atoms": 1.87, "density_g_per_cm3": 9.02, "volume_Å3_per_atom": 17.94, "magnetic_order": "none", "dimensions_of_bonding": 3, "is_polar": false, "nearest_neighbours_Å": {"Zr–Ru": 2.82, "Zr–Pd": 2.9}, "neighbours": {"Zr": "4 Ru at 2.82 Å, 4 Pd at 2.90 Å and 6 Zr (4 at 3.25, 1 at 3.28 and 1 at 3.52 Å)", "Ru": "8 Zr at 2.82 Å and 4 Ru at 3.25 Å", "Pd": "8 Zr at 2.90 Å and 4 Pd at 3.25 Å"}, "shortest_distances_of_other_pairs_Å": {"Ru–Pd": 3.4}, "lowest_mixture_of_other_formulas": [{"formula": "ZrPd", "space_group": "Cmcm", "share_of_atoms": 0.5, "formation_energy_eV_per_atom": -0.68, "structure_is_from": "the Materials Project"}, {"formula": "ZrRu", "space_group": "Pm-3m", "share_of_atoms": 0.5, "formation_energy_eV_per_atom": -0.72, "structure_is_from": "the Materials Project"}], "energy_above_that_mixture_meV_per_atom": 62}, "notes_on_the_results": {"notes": ["The formation energy is relative to ω-Zr (lower in r²SCAN than its usual form), hcp Ru and fcc Pd (ferromagnetic in r²SCAN, unlike the real metal; the moments lower that metal by about 10 meV per Pd atom).", "Another structure of this formula, one built by analogy with a form of Zr₂TcPd, in space group Fm-3m, lies 24 meV per atom above the crystal.", "No lower state came from starting with parallel or opposed spins. The first, coarse run had moments, which died in the relaxation."]}, "run_times": {"relaxation_and_ground_state": ["The learned potential PET-MAD, first guess at the structure, which DFT may not use (4 atoms): 10 s on 4 vCPUs (Intel Xeon).", "r²SCAN single point, 17 runs: from 5 s (4 atoms, 512 k-points, light settings) to 15 s (8 atoms, 256 k-points, spin-polarised, light settings) on 4 vCPUs (AMD EPYC), summing to 2.9 min.", "r²SCAN relaxation, 2 runs (4 atoms, 512 k-points, spin-polarised, 5 steps): 15 s each on 4 vCPUs (AMD EPYC).", "r²SCAN relaxation (4 atoms, 2,890 k-points, 7 steps): 13 s on 16 vCPUs (AMD EPYC).", "r²SCAN single point with band energies (4 atoms, 576 k-points, bands at 269 k-points): 12 s on 4 vCPUs (AMD EPYC).", "Together these used 18 vCPU-minutes."]}}